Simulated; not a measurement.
{"title": "The binding of F–H pairs in Al", "host": {"structure": "face-centred cubic", "space_group": "Fm-3m (225)", "sites_in_the_supercell": 108, "its_shortest_side_Å": 12.0}, "method": "Plane-wave PAW DFT in VASP 6.6.1, at 0 K and with no zero-point energy, in one periodic supercell of the ideal crystal. The learned potential PET-MAD proposed starts, and r²SCAN relaxed them. PBEsol and RPBE are single points on those structures, scaled to each one's own volume, and might themselves prefer others. r²SCAN is corrected to a denser k-mesh, on which the other two ran self-consistently. All three share r²SCAN's correction for elastic images. Relaxations were at a fixed lattice, at 420 eV on a 2×2×2 shifted mesh. The pairs' began shaken, and any symmetry that they nearly ended with was then made exact. The guests' values are from final single points at 500 eV, on a 4×4×4 shifted mesh in r²SCAN, with Gaussian smearing of 0.2 eV extrapolated to none. The denser mesh is 6×6×6 shifted, with r²SCAN's density held, so VASP warns of its stress and forces, which aren't used. The potential relaxed 56 placings of the pair, and r²SCAN 5 of those: the nearest few, and the potential's lowest. So a lower form, or a bound one further apart, can have been missed. Sites are compared without the correction for images, with a replaced atom going to the bulk. No run with a guest had spin.", "definitions": "A binding energy is the total energy of the two lone guests' cells, less that of the pair's cell and the perfect one, so it's positive where they attract. It's corrected for each cell's elastic energy with its periodic images, by point dipoles in an anisotropic continuum, from r²SCAN's stresses and stiffness in all three methods. Each guest is on the site that r²SCAN found lowest for it alone, of those listed as tried, and may shift in a pair. Only the lowest place of each sort is given, and another, such as a second kind of void, can lie within 0.03 eV. The host lacks only the atoms that the guests replace. No further vacancy, antisite or third guest takes part, and nothing precipitates, though any of those may lie far lower. Spins are collinear, with no spin–orbit coupling. A relaxation volume is that by which the free crystal would swell, and a moment is that in the atom's own sphere. A guest's neighbours are the host's atoms up to 0.35 Å beyond its nearest. A lone guest's offset of under 0.1 Å from its site may only be left from a shaken start.", "lab_check": "Pairs of a substitutional and an interstitial guest missed our mark against measurements. For O with Ti, V and Ta in Nb, r²SCAN binds too weakly by 0.19, 0.14 and 0.24 eV (27, 25 and 80%), so its mean error is 37% of their mean binding, where the mark was 30%. The signs and the order are right. Those measurements (Lauf and Altstetter, Acta Metall. 27, 1979) rest on a model of trapping in alloys of a few per cent. No other host, and no interstitial but O, was checked.", "known_errors": "The cell's size is probably the largest error. Going from 108 to 256 atoms moved r²SCAN's binding energy of the closest pair by 0.004 eV (2%) for Al–Al in Cu and 0.005 (10%) for Cu–Cu in Al, but by 0.08 (48%) for Ti–O in Al, whose greatest fell by 0.06 (60%). So one of under about 0.1 eV may be the cell's, even where the methods agree. Relaxing at the coarser settings can leave 0.02 eV, which is 20% of a weak binding of 0.1 eV. In five cases, denser meshes moved r²SCAN's by up to 0.024 eV (at most 14% of a case's largest), and the other two methods', with the shared correction, by up to 0.04 (at most 42%). In two, a higher cutoff with harder datasets moved them by up to 0.008 eV (5%). Those tests moved a lone guest's relaxation volume by up to 1.3 Å³ (20%). A harder search with the same potential, from another seed, found no lower pair in 6 of 6 cases. All these tests were in Al or Cu, but for one of the self-consistent mesh in Mo. Halving the smearing moves a binding energy by 0.005 eV on average (5% of a weak one), and by up to 0.025. No second code has repeated these values.", "host's_volume_per_atom_Å³": {"r²SCAN": 15.85, "PBEsol": 16.19, "RPBE": 16.76}, "lone_guests_in_r²SCAN": {"F": {"site": "off-centre in a vacancy of Al", "other_sites_tried_eV_above_it": {"between the sites": 0.28}, "neighbours_Å": "3 Al at 1.95", "off_its_site_Å": 1.54, "Bader_charge": -1.05, "relaxation_volume_Å³": 2.5, "principal_elastic_dipoles_eV": [-1.5, 3.0, 3.0]}, "H": {"site": "between the sites", "other_sites_tried_eV_above_it": {"off-centre in a vacancy of Al": 0.38}, "neighbours_Å": "4 Al at 1.85", "Bader_charge": -1.17, "relaxation_volume_Å³": 4.2, "principal_elastic_dipoles_eV": [2.4, 2.4, 2.4]}}, "pairs": [{"distance_Å": 2.15, "binding_energy_eV": {"r²SCAN": 0.376, "PBEsol": 0.267, "RPBE": 0.29}, "of_which_the_corrections_eV": {"for_images": 0.002, "r²SCAN's_to_the_densest_mesh": -0.021}, "r²SCAN": {"shared_neighbours": 1, "change_in_relaxation_volume_Å³": -0.5, "host's_largest_move_Å": 0.19, "F": {"neighbours_Å": "2 Al at 1.93, 1 Al at 1.97", "off_its_site_Å": 1.61, "Bader_charge": -1.04}, "H": {"neighbours_Å": "2 Al at 1.76, 1 Al at 1.86", "Bader_charge": -0.99}}}, {"distance_Å": 2.19, "binding_energy_eV": {"r²SCAN": 0.17, "PBEsol": 0.119, "RPBE": 0.122}, "of_which_the_corrections_eV": {"for_images": 0.002, "r²SCAN's_to_the_densest_mesh": -0.008}, "r²SCAN": {"shared_neighbours": 2, "change_in_relaxation_volume_Å³": -0.4, "host's_largest_move_Å": 0.2, "F": {"neighbours_Å": "1 Al at 1.95, 2 Al at 1.96", "off_its_site_Å": 1.55, "Bader_charge": -1.03}, "H": {"neighbours_Å": "2 Al at 1.81, 2 Al at 1.93", "Bader_charge": -1.11}}}, {"distance_Å": 2.56, "binding_energy_eV": {"r²SCAN": 0.468, "PBEsol": 0.378, "RPBE": 0.387}, "of_which_the_corrections_eV": {"for_images": 0.001, "r²SCAN's_to_the_densest_mesh": -0.007}, "r²SCAN": {"shared_neighbours": 0, "change_in_relaxation_volume_Å³": -1.8, "host's_largest_move_Å": 0.18, "F": {"neighbours_Å": "3 Al at 1.95", "off_its_site_Å": 1.56, "Bader_charge": -1.04}, "H": {"neighbours_Å": "1 Al at 1.83, 2 Al at 1.84", "Bader_charge": -0.97}}}, {"distance_Å": 2.66, "binding_energy_eV": {"r²SCAN": 0.03, "PBEsol": 0.013, "RPBE": 0.027}, "of_which_the_corrections_eV": {"for_images": 0.006, "r²SCAN's_to_the_densest_mesh": 0.005}, "r²SCAN": {"shared_neighbours": 1, "change_in_relaxation_volume_Å³": 1.2, "host's_largest_move_Å": 0.32, "F": {"neighbours_Å": "1 Al at 1.90, 2 Al at 1.96", "off_its_site_Å": 1.65, "Bader_charge": -1.04}, "H": {"neighbours_Å": "1 Al at 1.80, 2 Al at 1.86, 1 Al at 1.99", "Bader_charge": -1.13}}}, {"distance_Å": 3.05, "binding_energy_eV": {"r²SCAN": 0.435, "PBEsol": 0.351, "RPBE": 0.358}, "of_which_the_corrections_eV": {"for_images": 0.002, "r²SCAN's_to_the_densest_mesh": -0.007}, "r²SCAN": {"shared_neighbours": 0, "change_in_relaxation_volume_Å³": -1.9, "host's_largest_move_Å": 0.17, "F": {"neighbours_Å": "3 Al at 1.95", "off_its_site_Å": 1.54, "Bader_charge": -1.05}, "H": {"neighbours_Å": "3 Al at 1.84", "Bader_charge": -0.98}}}], "greatest_binding_energy_of_these_eV": {"r²SCAN": 0.468, "PBEsol": 0.378, "RPBE": 0.387}, "the_methods'_agreement": {"the_closest_form": "attracts in r²SCAN, PBEsol and RPBE", "each_method's_lowest_form": "attracts in r²SCAN, PBEsol and RPBE", "methods_that_prefer_another_form_than_r²SCAN's_by_over_0.02_eV": "none"}, "pairing_constant": {"about": "The number of pairs over the product of the lone guests' numbers, all three counted per host atom, in a dilute solution at equilibrium. It's summed over the listed forms that bind, each by its number of orientations, and has no vibrational or magnetic entropy, so it's good only to an order of magnitude at best. It's less sure where a lone guest rattles on its site, as F does in Cu, whose 24 orientations could as well count as one. The guests may not move fast enough to reach it.", "log10_at_100_°C": {"r²SCAN": 6.6, "PBEsol": 5.4, "RPBE": 5.5}, "log10_at_400_°C": {"r²SCAN": 3.8, "PBEsol": 3.1, "RPBE": 3.2}}, "atoms_near_r²SCAN's_lowest_pair_Å": "F 0.00 0.00 0.00; H -1.81 -0.05 1.81; Al -2.89 0.95 2.89; Al -2.95 -1.12 0.84; Al -0.84 -1.12 2.95; Al 1.17 1.04 -1.17; Al 1.18 -1.16 1.03; Al -1.03 -1.16 -1.18; Al -2.86 2.87 0.88; Al -0.88 2.87 2.86; Al 1.10 2.92 0.90; Al -0.90 2.92 -1.10; Al 1.11 0.91 2.92; Al -2.92 0.91 -1.11; Al -0.90 -3.09 0.90; Al -4.89 0.90 0.89; Al -0.89 0.90 4.89; Al 3.10 0.91 0.90; Al -0.90 0.91 -3.10; Al -2.88 -3.08 2.88", "doubts": ["Some of these results are doubtful; see the notes after them."], "notes_on_the_results": {"doubts": ["Alone, F is in effect an interstitial bound to a vacancy, so part of a binding may be to the vacancy.", "r²SCAN's binding energy is still +0.43 eV in the farthest form, so further shells, and the guests' periodic images, may matter too."]}, "run_times": ["a reference's energy against its size, by r²SCAN in VASP (1 atoms): 53 s on 32 vCPUs (AMD EPYC).", "a reference's energy against its size, by PBEsol in VASP (1 atoms): 31 s on 32 vCPUs (AMD EPYC).", "a reference's energy against its size, by RPBE in VASP (1 atoms): 35 s on 32 vCPUs (AMD EPYC).", "a relaxation by r²SCAN at the quick settings, in VASP, 15 runs (108 to 109 atoms): 159 to 648 s each on 32 vCPUs (AMD EPYC, Intel Xeon).", "the strained host, for its stiffness, by r²SCAN in VASP, 6 runs (1 atoms): 191 to 357 s each on 32 vCPUs (AMD EPYC).", "tests of the perfect cell for a distortion and a moment, by r²SCAN in VASP (108 atoms): 1,274 s on 32 vCPUs (AMD EPYC).", "a single point by r²SCAN at the final settings, and on a denser mesh with its density held, in VASP, 11 runs (108 to 109 atoms): 901 to 4,379 s each on 32 vCPUs (AMD EPYC, Intel Xeon).", "a search with the learned potential PET-MAD, 9 runs: 30 to 172 s each on 8 vCPUs (AMD EPYC, Intel Xeon).", "a single point by PBEsol at the final settings, in VASP, 8 runs (108 to 109 atoms): 220 to 2,346 s each on 32 vCPUs (AMD EPYC, Intel Xeon).", "a single point by RPBE at the final settings, in VASP, 8 runs (108 to 109 atoms): 311 to 3,803 s each on 32 vCPUs (AMD EPYC, Intel Xeon)."]}